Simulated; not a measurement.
{"formula": "C2H6Br2S", "space_group": "P2_1/c", "property": "band gap under pressure", "method": {"name": "r²SCAN+rVV10, from cells of slightly less and more volume with the shape and atoms relaxed, at 0 K", "program": "dft", "known_error": "In our tests of r²SCAN on nine mostly stiff crystals without moments, the gap's dE/d ln V was on average 1.0 eV from the measured one and its dE/dP 7 meV per GPa, though a soft crystal's error per GPa can be many times that."}, "notes": ["Its molecules, chains or layers are only weakly bound to one another, so the modulus, and any slope per GPa, is rough.", "The remaining notes are on the crystal's structure and ground state.", "In a crystal of molecules, the gap in r²SCAN+rVV10 was typically 35 to 45% narrower than by G₀W₀ in our tests."], "caution": "Some of these results are doubtful; see the notes after them.", "values": {"gap_slope_with_pressure_meV_per_GPa": -32.7, "gap_slope_with_log_volume_eV": 0.37, "least_direct_gap_slope_with_log_volume_eV": 0.36, "hydrostatic_bulk_modulus_GPa": 11.2}, "structure": {"cell": {"a": 7.272, "b": 7.333, "c": 11.226, "beta": 92.96}, "sites": [["C", "4e", 0.1308, 0.2266, 0.4241], ["C", "4e", 0.2861, 0.06, 0.1046], ["H", "4e", 0.0149, 0.2214, 0.4818], ["H", "4e", 0.1207, 0.1556, 0.8647], ["H", "4e", 0.1402, 0.1012, 0.3727], ["H", "4e", 0.1546, 0.085, 0.1441], ["H", "4e", 0.279, 0.5601, 0.547], ["H", "4e", 0.3971, 0.0457, 0.1727], ["S", "4e", 0.3411, 0.2489, 0.5133], ["Br", "4e", 0.2214, 0.7287, 0.3232], ["Br", "4e", 0.2964, 0.0163, 0.6534]], "relaxed_in": "r²SCAN+rVV10", "starting_structure": "a calculated one from the Materials Project"}, "ground_state": {"method": "r²SCAN+rVV10", "program": "dft", "energy_above_hull_meV_per_atom": 17, "band_gap_eV": 2.73, "magnetic_order": "none"}, "notes_on_the_results": {"notes": ["With 2% less and more volume (steps of 0.02 in ln V), and the shape and atoms relaxed, the pressure changes by +0.24 and −0.21 GPa, which is a bulk modulus of 11.2 GPa. Each 1% of volume changes a by 0.45%, b by 0.21% and c by 0.35%, and the angles too.", "The r²SCAN+rVV10 gap changes by −7 meV when squeezed and by +7 meV when stretched, so dE/d ln V is 0.37 eV and dE/dP is −32.7 meV per GPa.", "The least direct gap changes by −7 meV when squeezed and by +7 meV when stretched, so its dE/d ln V is 0.36 eV and its dE/dP is −32.6 meV per GPa.", "A slope of under 1 eV in the volume is within the method's error, so even its sign is unsure."]}, "run_times": {"this_property": ["r²SCAN+rVV10 relaxation in a fixed cell, 9 runs (44 atoms, 75 k-points): from 8 s (2 steps) to 53 s (7 steps) on 16 vCPUs, summing to 4.0 min.", "r²SCAN+rVV10 single point with band energies, 3 runs (44 atoms, 18 k-points, bands at 41 k-points): 8 to 23 s each on 16 vCPUs (AMD EPYC), summing to 40 s.", "Together these used 74 vCPU-minutes."]}}